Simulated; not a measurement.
{"formula": "YAg3Ga3", "space_group": "P2_1/m", "property": "optical response and colour of a metal", "method": {"name": "r²SCAN", "program": "dft", "known_error": "In our tests on 21 metals, its reflectance near 633 nm missed the measured one by 4 percentage points in the median, but by 19 to 28 in copper, TiN and AuAl₂, and in an earlier test by 38 in VN."}, "notes": ["The spectrum is that of independent particles, without local fields or spin–orbit coupling. The free electrons' damping isn't calculated, but taken as 0.1 eV. The transitions between bands are smeared by 0.1 eV, and their lifetimes, which would smooth peaks and dips, are left out.", "A reflectance is a flat surface's at normal incidence, and the colour is that of its mirror reflection in daylight. They and ε are means over polarisations. The film is free-standing and has that mean ε, and the sunlight is AM1.5G. The sphere is far smaller than the wavelength, and a value for a range is a mean over photon energy.", "r²SCAN puts the filled d bands of Ag too high, so any transitions from them begin too low, in a true metal by some tenths of an eV.", "The lowest plasmon is taken as the first energy at which ε₁ rises through zero with an ε₂ under 2, or under 5 if that zero is sharp. The strongest peak of energy loss can lie far higher. Over 8 eV ε₁ often grazes zero, so the plasmon can be many eV wide, and another zero could have counted. Its energy hasn't been tested against measurement."], "structure": {"cell": {"a": 6.847, "b": 4.328, "c": 9.351, "beta": 110.66}, "sites": [["Y", "2e", 0.2335, 0.25, 0.1197], ["Ag", "2e", 0.0007, 0.25, 0.7495], ["Ag", "2e", 0.1191, 0.25, 0.4576], ["Ag", "2e", 0.6733, 0.25, 0.3575], ["Ga", "2e", 0.433, 0.25, 0.8421], ["Ga", "2e", 0.5836, 0.25, 0.6082], ["Ga", "2e", 0.7743, 0.25, 0.1076]], "relaxed_in": "r²SCAN", "starting_structure": "a calculated one from the Alexandria database"}, "values": {"unscreened_plasma_energy_of_free_electrons_eV": 3.79, "least_unscreened_plasma_energy_over_polarisations_eV": 2.92, "polarisation_of_plasmon_and_onset": "in the direction in which the crystal conducts best", "lowest_plasmon_eV": 12.76, "interband_onset_eV": null, "reflectance_percent": {"450 nm": 64, "550 nm": 65, "633 nm": 64, "650 nm": 63}, "permittivity_at_633_nm": {"ε1": -5.8, "ε2": 30}, "interband_ε2": {"0.5 eV": 85, "0.75 eV": 62, "1 eV": 45, "1.25 eV": 40, "1.5 eV": 34, "2 eV": 29, "3 eV": 14, "5 eV": 5.0}, "plasmonic_quality_−ε1/ε2_at_633_nm": 0.2, "colour_CIELAB": {"L*": 84, "a*": -1, "b*": 0, "C*": 1}, "sunlight_absorbed_by_an_opaque_piece_percent": 34, "daylight_through_a_10_nm_film_percent": 16, "width_of_hyperbolic_range_eV": 0.0, "absorption_of_a_small_sphere_in_water_um2_per_um3": {"400 to 700 nm": 13, "700 to 1350 nm": 3.8}, "mean_interband_ε2_from_800_to_2500_nm": 51}, "ground_state": {"method": "r²SCAN", "program": "dft", "energy_above_hull_meV_per_atom": 89, "magnetic_order": "none"}, "notes_on_the_results": {"notes": ["The free electrons' plasma energy is 3.79 eV (4.3 along b, 4.0 at 34° from c and 2.9 at 13° from a). The plasmon is given for light polarised in the direction in which the crystal conducts best. That polarisation's ε₁ first rises through zero at 1.75 eV, but with an ε₂ of 28 that is too damped to count as a plasmon. The lowest zero that is sharp, or has little loss, is the plasmon at 12.76 eV.", "For light polarised in the direction in which the crystal conducts best, the ε₂ of the transitions between bands is already over 1 at 0.3 eV, the lowest energy that is looked at, so no onset is given. A clear window, in which it stays under 1 just above the plasmon, is looked for only where the plasmon lies under 5 eV.", "At 633 nm, depending on the polarisation, the reflectance runs from 61 to 68%, a contrast of 6 points by the unrounded values.", "The absorption of a small sphere of it in water has no strong, clear peak between 0.5 and 5 eV, but rises to 107 μm² per μm³ by 5 eV. The sphere's plasmon needs ε₁ near −3.5 and a small ε₂.", "From 0.43 eV to 1.46 eV, ε₁ is negative for one polarisation and positive for another, and that is the widest of several such stretches. But to count as hyperbolic it has to be larger in size than ε₂ in both, and no such range is 0.05 eV wide. Within that stretch it comes nearest at 1.16 eV, where ε is −20 + 47i at 33° from c and 6.8 + 43i at 12° from a."]}, "run_times": {"this_property": ["r²SCAN single point with independent-particle optics (14 atoms, 240 k-points, 120-point k-mesh for the optics, 196 bands, k·p interpolation between the k-points): 78 s on 16 vCPUs (Intel Xeon)."]}}